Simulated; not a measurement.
{"formula": "C6H4Cl2O2S", "space_group": "P2_1/c", "property": "band gap", "method": {"name": "HSE06, without phonons or spin–orbit coupling, but for the values that name the coupling", "program": "dft", "known_error": "In our tests on crystals of molecules or rare-gas atoms, HSE06's gap was 2 to 4.6 eV narrower than our G₀W₀'s and 3.8 narrower than one measured band gap, though 0.3 above one edge of absorption."}, "notes": ["Coordinates of k are in the reciprocal axes of the conventional cell."], "values": {"band_gap_eV": 4.17, "gap_type": "indirect", "valence_top_at": "zone-boundary point k = (0.5, 0.5, −0.5)", "conduction_bottom_at": "Γ", "least_direct_gap_eV": 4.2, "least_direct_gap_at": "Γ", "band_gap_with_spin_orbit_eV": 4.17}, "structure": {"cell": {"a": 5.015, "b": 7.717, "c": 19.449, "beta": 91.72}, "sites": [["C", "4e", 0.0319, 0.0354, 0.1573], ["C", "4e", 0.1232, 0.2165, 0.5948], ["C", "4e", 0.1485, 0.5192, 0.3965], ["C", "4e", 0.1842, 0.01, 0.2696], ["C", "4e", 0.1909, 0.1879, 0.1519], ["C", "4e", 0.4369, 0.0981, 0.2488], ["H", "4e", 0.0429, 0.1036, 0.2899], ["H", "4e", 0.2284, 0.5906, 0.8074], ["H", "4e", 0.4266, 0.5044, 0.2731], ["H", "4e", 0.4656, 0.6624, 0.2073], ["O", "4e", 0.0607, 0.5765, 0.7106], ["O", "4e", 0.3809, 0.2331, 0.1989], ["S", "4e", 0.1318, 0.6893, 0.4537], ["Cl", "4e", 0.2609, 0.0235, 0.5723], ["Cl", "4e", 0.3661, 0.1479, 0.9101]], "relaxed_in": "r²SCAN+rVV10", "starting_structure": "a measured one from the Crystallography Open Database"}, "ground_state": {"method": "r²SCAN+rVV10", "program": "dft", "energy_above_hull_meV_per_atom": 354, "band_gap_eV": 3.34, "magnetic_order": "none"}, "notes_on_the_results": {"notes": ["Spin–orbit coupling doesn't change the gap in r²SCAN on this structure, and so is taken not to change HSE06's.", "The remaining notes are on the crystal's structure and ground state.", "Its volume ends 7% smaller than in the measured structure from which it began. The calculation leaves out thermal and zero-point expansion.", "Another structure of this formula, in space group P2_1/c too, made of separate C₆H₄O₂SCl₂ molecules whose atoms are bonded differently, lies 89 meV per atom below the crystal."]}, "run_times": {"this_property": ["HSE06 single point with band energies (60 atoms, 8 k-points, bands at 5 k-points): 33 s on 32 vCPUs (Intel Xeon).", "r²SCAN single point, 2 runs (60 atoms): 8 s (18 k-points) and 11 s (56 k-points) on 16 vCPUs (AMD EPYC).", "r²SCAN single point with band energies, 2 runs (60 atoms, 18 k-points): 17 s (bands at 55 k-points) and 18 s (bands at 22 k-points) on 16 vCPUs.", "r²SCAN+SOC single point with band energies (60 atoms, 18 k-points, with a search for the band edges over many further k-points): 32 s on 16 vCPUs (AMD EPYC).", "Together these used 41 vCPU-minutes.", "Of these, the runs added for a study of the band edges with spin–orbit coupling (methods run: r²SCAN, r²SCAN+SOC) used 23 vCPU-minutes.", "A calculation may also rest on runs that weren't added for it."]}}